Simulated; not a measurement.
{"series": "on α-cristobalite SiO₂(101) with 4.9 single silanols per nm²: first a precursor of Si binds at O–H and loses NMe₂ as HNMe₂; and in this step O₃ enters a C–H bond of the grafted group's Me", "what_changes": "the rest of the precursor", "about": "These values are gathered from the members' own records, and the series may have further members that aren't given here. A pair of members is compared in the methods that have both. The methods disagree on it if two put it in opposite orders, each by more than any stated margin, and it's otherwise too close to tell if one is within that margin. Signs are counted likewise. A percentage is null where the mean size is within the margin. Agreement between methods doesn't show that they're right.", "quantities": [{"quantity": "the barrier from the lowest earlier minimum on the surface to the saddle, in eV", "methods_and_checks": ["Plane-wave PAW DFT on slabs in the DFT code, with no zero-point terms. A learned potential proposed the structures, r²SCAN+rVV10 converged them, and any other method is a single point on those. This sort of step hasn't been checked against measurements. Where 17 of our saddles' energies from the gas were set against experiments, mostly for small molecules on silicon and metals, r²SCAN+rVV10 was off by 0.38 eV on average (70% of their mean size), and too low in 16. On the same structures the error was 0.30 eV (55%) in rev-vdW-DF2, 0.28 eV (51%) in RPBE. RPBE has no dispersion term, so can put a state that dispersion binds, as it does a large adsorbed molecule, far too high. The methods' agreement is therefore also counted without it. A value “on a cluster” is a hybrid's on the slab, corrected to the named method on a cluster that is cut from it, and so isn't independent of that hybrid's."], "members": [{"member": "SiMe₂(NMe₂)₂", "note": "Its own record lists a doubt.", "r²SCAN+rVV10": 0.97, "HSE06-D3(BJ)": 0.82, "rev-vdW-DF2": 1.07, "RPBE": 1.06}, {"member": "SiMe₃(NMe₂)", "note": "Its own record lists a doubt.", "r²SCAN+rVV10": 0.65, "HSE06-D3(BJ)": 0.79, "rev-vdW-DF2": 0.82, "RPBE": 0.82}], "agreement": {"margin": 0.03, "all methods but RPBE": {"on_each_member's_sign": {"agree": 2, "disagree": 0}, "on_each_pair's_order": {"agree": 0, "disagree": 0, "too_close_to_tell": 1}}, "all methods": {"on_each_member's_sign": {"agree": 2, "disagree": 0}, "on_each_pair's_order": {"agree": 0, "disagree": 0, "too_close_to_tell": 1}}, "HSE06-D3(BJ) against r²SCAN+rVV10": {"on_each_member's_sign": {"agree": 2, "disagree": 0}, "on_each_pair's_order": {"agree": 0, "disagree": 0, "too_close_to_tell": 1}, "mean_difference": -0.005, "mean_absolute_difference_as_percent_of_the_mean_size": 17.9, "mean_absolute_difference_in_changes_between_members_as_percent_of_their_mean_size": 90.6}, "rev-vdW-DF2 against r²SCAN+rVV10": {"on_each_member's_sign": {"agree": 2, "disagree": 0}, "on_each_pair's_order": {"agree": 1, "disagree": 0}, "mean_difference": 0.135, "mean_absolute_difference_as_percent_of_the_mean_size": 16.7, "mean_absolute_difference_in_changes_between_members_as_percent_of_their_mean_size": 21.9}, "RPBE against r²SCAN+rVV10": {"on_each_member's_sign": {"agree": 2, "disagree": 0}, "on_each_pair's_order": {"agree": 1, "disagree": 0}, "mean_difference": 0.13, "mean_absolute_difference_as_percent_of_the_mean_size": 16.0, "mean_absolute_difference_in_changes_between_members_as_percent_of_their_mean_size": 25.0}}}, {"quantity": "the largest rise on the whole way from the reactants to the products, any desorption included, in eV", "methods_and_checks": ["Plane-wave PAW DFT on slabs in the DFT code, with no zero-point terms. A learned potential proposed the structures, r²SCAN+rVV10 converged them, and any other method is a single point on those. This sort of step hasn't been checked against measurements. Where 17 of our saddles' energies from the gas were set against experiments, mostly for small molecules on silicon and metals, r²SCAN+rVV10 was off by 0.38 eV on average (70% of their mean size), and too low in 16. On the same structures the error was 0.30 eV (55%) in rev-vdW-DF2, 0.28 eV (51%) in RPBE. RPBE has no dispersion term, so can put a state that dispersion binds, as it does a large adsorbed molecule, far too high. The methods' agreement is therefore also counted without it. A value “on a cluster” is a hybrid's on the slab, corrected to the named method on a cluster that is cut from it, and so isn't independent of that hybrid's."], "members": [{"member": "SiMe₂(NMe₂)₂", "note": "Its own record lists a doubt.", "r²SCAN+rVV10": 0.97, "HSE06-D3(BJ)": 0.82, "rev-vdW-DF2": 1.07, "RPBE": 1.06}, {"member": "SiMe₃(NMe₂)", "note": "Its own record lists a doubt.", "r²SCAN+rVV10": 0.65, "HSE06-D3(BJ)": 0.79, "rev-vdW-DF2": 0.82, "RPBE": 0.94}], "agreement": {"margin": 0.03, "all methods but RPBE": {"on_each_member's_sign": {"agree": 2, "disagree": 0}, "on_each_pair's_order": {"agree": 0, "disagree": 0, "too_close_to_tell": 1}}, "all methods": {"on_each_member's_sign": {"agree": 2, "disagree": 0}, "on_each_pair's_order": {"agree": 0, "disagree": 0, "too_close_to_tell": 1}}, "HSE06-D3(BJ) against r²SCAN+rVV10": {"on_each_member's_sign": {"agree": 2, "disagree": 0}, "on_each_pair's_order": {"agree": 0, "disagree": 0, "too_close_to_tell": 1}, "mean_difference": -0.005, "mean_absolute_difference_as_percent_of_the_mean_size": 17.9, "mean_absolute_difference_in_changes_between_members_as_percent_of_their_mean_size": 90.6}, "rev-vdW-DF2 against r²SCAN+rVV10": {"on_each_member's_sign": {"agree": 2, "disagree": 0}, "on_each_pair's_order": {"agree": 1, "disagree": 0}, "mean_difference": 0.135, "mean_absolute_difference_as_percent_of_the_mean_size": 16.7, "mean_absolute_difference_in_changes_between_members_as_percent_of_their_mean_size": 21.9}, "RPBE against r²SCAN+rVV10": {"on_each_member's_sign": {"agree": 2, "disagree": 0}, "on_each_pair's_order": {"agree": 1, "disagree": 0}, "mean_difference": 0.19, "mean_absolute_difference_as_percent_of_the_mean_size": 23.5, "mean_absolute_difference_in_changes_between_members_as_percent_of_their_mean_size": 62.5}}}, {"quantity": "the saddle's energy from the gas, in eV", "methods_and_checks": ["Plane-wave PAW DFT on slabs in the DFT code, with no zero-point terms. A learned potential proposed the structures, r²SCAN+rVV10 converged them, and any other method is a single point on those. This sort of step hasn't been checked against measurements. Where 17 of our saddles' energies from the gas were set against experiments, mostly for small molecules on silicon and metals, r²SCAN+rVV10 was off by 0.38 eV on average (70% of their mean size), and too low in 16. On the same structures the error was 0.30 eV (55%) in rev-vdW-DF2, 0.28 eV (51%) in RPBE. RPBE has no dispersion term, so can put a state that dispersion binds, as it does a large adsorbed molecule, far too high. The methods' agreement is therefore also counted without it. A value “on a cluster” is a hybrid's on the slab, corrected to the named method on a cluster that is cut from it, and so isn't independent of that hybrid's."], "members": [{"member": "SiMe₂(NMe₂)₂", "note": "Its own record lists a doubt.", "r²SCAN+rVV10": 0.42, "HSE06-D3(BJ)": 0.62, "rev-vdW-DF2": 0.62, "RPBE": 0.97}, {"member": "SiMe₃(NMe₂)", "note": "Its own record lists a doubt.", "r²SCAN+rVV10": 0.29, "HSE06-D3(BJ)": 0.54, "rev-vdW-DF2": 0.54, "RPBE": 0.94}], "agreement": {"margin": 0.03, "all methods but RPBE": {"on_each_member's_sign": {"agree": 2, "disagree": 0}, "on_each_pair's_order": {"agree": 1, "disagree": 0}}, "all methods": {"on_each_member's_sign": {"agree": 2, "disagree": 0}, "on_each_pair's_order": {"agree": 0, "disagree": 0, "too_close_to_tell": 1}}, "HSE06-D3(BJ) against r²SCAN+rVV10": {"on_each_member's_sign": {"agree": 2, "disagree": 0}, "on_each_pair's_order": {"agree": 1, "disagree": 0}, "mean_difference": 0.225, "mean_absolute_difference_as_percent_of_the_mean_size": 63.4, "mean_absolute_difference_in_changes_between_members_as_percent_of_their_mean_size": 38.5}, "rev-vdW-DF2 against r²SCAN+rVV10": {"on_each_member's_sign": {"agree": 2, "disagree": 0}, "on_each_pair's_order": {"agree": 1, "disagree": 0}, "mean_difference": 0.225, "mean_absolute_difference_as_percent_of_the_mean_size": 63.4, "mean_absolute_difference_in_changes_between_members_as_percent_of_their_mean_size": 38.5}, "RPBE against r²SCAN+rVV10": {"on_each_member's_sign": {"agree": 2, "disagree": 0}, "on_each_pair's_order": {"agree": 0, "disagree": 0, "too_close_to_tell": 1}, "mean_difference": 0.6, "mean_absolute_difference_as_percent_of_the_mean_size": 169.0, "mean_absolute_difference_in_changes_between_members_as_percent_of_their_mean_size": 76.9}}}, {"quantity": "the adsorption energy, in eV", "methods_and_checks": ["Plane-wave PAW DFT on slabs in the DFT code, with no zero-point terms. A learned potential proposed the structures, r²SCAN+rVV10 converged them, and any other method is a single point on those. This sort of step hasn't been checked against measurements. Where 17 of our saddles' energies from the gas were set against experiments, mostly for small molecules on silicon and metals, r²SCAN+rVV10 was off by 0.38 eV on average (70% of their mean size), and too low in 16. On the same structures the error was 0.30 eV (55%) in rev-vdW-DF2, 0.28 eV (51%) in RPBE. RPBE has no dispersion term, so can put a state that dispersion binds, as it does a large adsorbed molecule, far too high. The methods' agreement is therefore also counted without it. A value “on a cluster” is a hybrid's on the slab, corrected to the named method on a cluster that is cut from it, and so isn't independent of that hybrid's."], "members": [{"member": "SiMe₂(NMe₂)₂", "note": "Its own record lists a doubt. In its adsorbed state the surface is already a radical, so the gas has begun to react.", "r²SCAN+rVV10": -0.55, "HSE06-D3(BJ)": -0.21, "rev-vdW-DF2": -0.44, "RPBE": -0.09}, {"member": "SiMe₃(NMe₂)", "note": "Its own record lists a doubt.", "r²SCAN+rVV10": -0.36, "HSE06-D3(BJ)": -0.25, "rev-vdW-DF2": -0.28, "RPBE": 0.12}], "agreement": {"margin": 0.03, "all methods but RPBE": {"on_each_member's_sign": {"agree": 2, "disagree": 0}, "on_each_pair's_order": {"agree": 0, "disagree": 1}}, "all methods": {"on_each_member's_sign": {"agree": 1, "disagree": 1}, "on_each_pair's_order": {"agree": 0, "disagree": 1}}, "HSE06-D3(BJ) against r²SCAN+rVV10": {"on_each_member's_sign": {"agree": 2, "disagree": 0}, "on_each_pair's_order": {"agree": 0, "disagree": 1}, "mean_difference": 0.225, "mean_absolute_difference_as_percent_of_the_mean_size": 49.5, "mean_absolute_difference_in_changes_between_members_as_percent_of_their_mean_size": 121.1}, "rev-vdW-DF2 against r²SCAN+rVV10": {"on_each_member's_sign": {"agree": 2, "disagree": 0}, "on_each_pair's_order": {"agree": 1, "disagree": 0}, "mean_difference": 0.095, "mean_absolute_difference_as_percent_of_the_mean_size": 20.9, "mean_absolute_difference_in_changes_between_members_as_percent_of_their_mean_size": 15.8}, "RPBE against r²SCAN+rVV10": {"on_each_member's_sign": {"agree": 1, "disagree": 1}, "on_each_pair's_order": {"agree": 1, "disagree": 0}, "mean_difference": 0.47, "mean_absolute_difference_as_percent_of_the_mean_size": 103.3, "mean_absolute_difference_in_changes_between_members_as_percent_of_their_mean_size": 10.5}}}, {"quantity": "the reaction energy, in eV", "methods_and_checks": ["Plane-wave PAW DFT on slabs in the DFT code, with no zero-point terms. A learned potential proposed the structures, r²SCAN+rVV10 converged them, and any other method is a single point on those. This sort of step hasn't been checked against measurements. Where 17 of our saddles' energies from the gas were set against experiments, mostly for small molecules on silicon and metals, r²SCAN+rVV10 was off by 0.38 eV on average (70% of their mean size), and too low in 16. On the same structures the error was 0.30 eV (55%) in rev-vdW-DF2, 0.28 eV (51%) in RPBE. RPBE has no dispersion term, so can put a state that dispersion binds, as it does a large adsorbed molecule, far too high. The methods' agreement is therefore also counted without it. A value “on a cluster” is a hybrid's on the slab, corrected to the named method on a cluster that is cut from it, and so isn't independent of that hybrid's."], "members": [{"member": "SiMe₂(NMe₂)₂", "note": "Its own record lists a doubt.", "r²SCAN+rVV10": -2.06, "HSE06-D3(BJ)": -2.06, "rev-vdW-DF2": -1.81, "RPBE": -1.17}, {"member": "SiMe₃(NMe₂)", "note": "Its own record lists a doubt.", "r²SCAN+rVV10": -2.16, "HSE06-D3(BJ)": -2.17, "rev-vdW-DF2": -1.91, "RPBE": -1.28}], "agreement": {"margin": 0.03, "all methods but RPBE": {"on_each_member's_sign": {"agree": 2, "disagree": 0}, "on_each_pair's_order": {"agree": 1, "disagree": 0}}, "all methods": {"on_each_member's_sign": {"agree": 2, "disagree": 0}, "on_each_pair's_order": {"agree": 1, "disagree": 0}}, "HSE06-D3(BJ) against r²SCAN+rVV10": {"on_each_member's_sign": {"agree": 2, "disagree": 0}, "on_each_pair's_order": {"agree": 1, "disagree": 0}, "mean_difference": -0.005, "mean_absolute_difference_as_percent_of_the_mean_size": 0.2, "mean_absolute_difference_in_changes_between_members_as_percent_of_their_mean_size": 10.0}, "rev-vdW-DF2 against r²SCAN+rVV10": {"on_each_member's_sign": {"agree": 2, "disagree": 0}, "on_each_pair's_order": {"agree": 1, "disagree": 0}, "mean_difference": 0.25, "mean_absolute_difference_as_percent_of_the_mean_size": 11.8, "mean_absolute_difference_in_changes_between_members_as_percent_of_their_mean_size": 0.0}, "RPBE against r²SCAN+rVV10": {"on_each_member's_sign": {"agree": 2, "disagree": 0}, "on_each_pair's_order": {"agree": 1, "disagree": 0}, "mean_difference": 0.885, "mean_absolute_difference_as_percent_of_the_mean_size": 41.9, "mean_absolute_difference_in_changes_between_members_as_percent_of_their_mean_size": 10.0}}}]}